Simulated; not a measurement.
{"formula": "Ag2GeS3", "space_group": "Cc", "property": "Seebeck coefficient against doping and temperature", "of": {"carriers": "holes"}, "method": {"name": "Boltzmann equation at a constant relaxation time, on r²SCAN's bands with spin–orbit coupling", "program": "The DFT code and BoltzTraP2 26.3.1", "known_error": "In our tests on 18 doped crystals with gaps under 1 eV in r²SCAN, it missed 76 measured coefficients by 24 μV/K in the median, and nine in ten by under 100."}, "notes": ["BoltzTraP2 interpolated the bands from 286 k-points that symmetry leaves distinct, and misses further points near the edges by about 1 meV.", "Each mass is that of one parabolic band with as many holes and the same conductivity or Seebeck coefficient. Those are of the holes alone, and count the undoped crystal's own among them.", "The values without an axis are for grains of all orientations side by side. In so low a symmetry the axes are the conductivity's principal ones, which are found anew at each doping and temperature.", "While one sign of carrier conducts, the coefficient depends on how the relaxation time changes with energy, and not on its length. The second set of values has scattering in proportion to the density of states, which in doped crystals missed measurements by more, nearly always falling short, and sometimes had the wrong sign.", "Doping only moves the Fermi level in the static crystal's bands, which is crude at 10²¹ per cm³. Phonon drag and polarons are left out, and whether the crystal can be so doped or so heated isn't calculated.", "The remaining notes are on the crystal's structure and ground state.", "r²SCAN puts Cu's and Ag's filled d levels too high, so such a compound's gap is typically 0.6 to 1.1 eV too narrow, and can close."], "caution": "Some of these results are doubtful; see the notes after them.", "values": {"net_doping_per_cm3": [1e+18, 1e+19, 1e+20, 1e+21], "seebeck_coefficient_microvolt_per_K": {"300 K": [640, 444, 258, 94], "600 K": [731, 536, 339, 150], "900 K": [-35, 554, 380, 187]}, "seebeck_coefficient_with_scattering_by_density_of_states_microvolt_per_K": {"300 K": [496, 301, 131, 47], "600 K": [490, 445, 256, 102], "900 K": [-513, -193, 306, 147]}, "seebeck_coefficient_by_axis_microvolt_per_K": {"best conducting": {"300 K": [633, 437, 252, 90], "600 K": [725, 529, 332, 143], "900 K": [56, 551, 372, 178]}, "second": {"300 K": [652, 455, 264, 89], "600 K": [726, 530, 333, 140], "900 K": [-90, 542, 373, 179]}, "third": {"300 K": [648, 452, 270, 121], "600 K": [764, 570, 374, 189], "900 K": [-142, 576, 415, 220]}}, "conductivity_over_relaxation_time_1e18_per_ohm_m_s": {"300 K": [0.019, 0.19, 1.8, 13], "600 K": [0.013, 0.13, 1.3, 11], "900 K": [0.028, 0.1, 0.98, 8.8]}, "conductivity_over_relaxation_time_by_axis_1e18_per_ohm_m_s": {"best conducting": {"300 K": [0.035, 0.34, 3.2, 23], "600 K": [0.022, 0.22, 2.1, 17], "900 K": [0.038, 0.17, 1.6, 14]}, "second": {"300 K": [0.015, 0.15, 1.5, 11], "600 K": [0.01, 0.1, 1.0, 8.5], "900 K": [0.024, 0.08, 0.77, 6.8]}, "third": {"300 K": [0.0079, 0.078, 0.73, 6.0], "600 K": [0.0063, 0.062, 0.62, 5.8], "900 K": [0.02, 0.059, 0.57, 5.5]}}, "undoped_seebeck_coefficient_microvolt_per_K": {"600 K": -583, "900 K": -397}, "undoped_seebeck_coefficient_with_scattering_by_density_of_states_microvolt_per_K": {"600 K": -682, "900 K": -433}, "undoped_seebeck_coefficient_by_axis_microvolt_per_K": {"best conducting": {"600 K": -528, "900 K": -369}, "second": {"600 K": -604, "900 K": -408}, "third": {"600 K": -646, "900 K": -428}}, "undoped_conductivity_over_relaxation_time_1e18_per_ohm_m_s": {"600 K": 0.0017, "900 K": 0.05}, "undoped_conductivity_over_relaxation_time_by_axis_1e18_per_ohm_m_s": {"best conducting": {"600 K": 0.0021, "900 K": 0.063}, "second": {"600 K": 0.0016, "900 K": 0.047}, "third": {"600 K": 0.0013, "900 K": 0.041}}, "undoped_carriers_of_each_sign_per_cm3": {"600 K": 1.1e+16, "900 K": 4e+17}, "fermi_level_below_the_valence_band_top_eV": {"300 K": [-0.11, -0.05, 0.01, 0.1], "600 K": [-0.31, -0.19, -0.07, 0.07], "900 K": [-0.52, -0.35, -0.17, 0.03]}, "conductivity_mass_in_electron_masses": {"300 K": [1.5, 1.5, 1.6, 2.1], "600 K": [2.2, 2.2, 2.2, 2.7], "900 K": [2.8, 2.8, 2.9, 3.2]}, "seebeck_mass_in_electron_masses": {"300 K": [3.1, 3.2, 3.4, 3.4], "600 K": [3.2, 3.2, 3.2, 3.1], "900 K": [3.0, 3.0, 3.0, 2.9]}, "highest_power_factor_over_relaxation_time_1e10_W_per_m_K2_s": {"300 K": 16, "600 K": 25, "900 K": 31}, "doping_at_that_power_factor_per_cm3": {"300 K": 4e+20, "600 K": 7e+20, "900 K": 1e+21}, "seebeck_coefficient_at_that_power_factor_microvolt_per_K": {"300 K": 162, "600 K": 181, "900 K": 187}, "gap_of_these_bands_eV": 0.87}, "structure": {"cell": {"a": 6.739, "b": 12.371, "c": 6.639, "beta": 105.44}, "sites": [["Ag", "4a", 0, 0.0971, 0], ["Ag", "4a", 0.0213, 0.2593, 0.5112], ["Ge", "4a", 0.4751, 0.0804, 0.4801], ["S", "4a", 0.1058, 0.4334, 0.3427], ["S", "4a", 0.1252, 0.2753, 0.9027], ["S", "4a", 0.1406, 0.0812, 0.3997]], "relaxed_in": "r²SCAN", "starting_structure": "a calculated one from the Open Quantum Materials Database"}, "ground_state": {"method": "r²SCAN", "program": "dft", "energy_above_hull_meV_per_atom": 7, "magnetic_order": "none"}, "notes_on_the_results": {"notes": ["The undoped crystal's own electrons and holes change the coefficient by 10 μV/K or more up to 10¹⁹ per cm³ at 900 K, and the second set's often at heavier doping and lower temperature too. Those values, of which some even have their sign reversed, hang on the gap, and on giving electrons and holes the same relaxation time. r²SCAN usually makes a gap too narrow. HSE06 gives these bands a gap of 1.54 eV.", "The bands have a gap of 0.87 eV, against a gap of 0.88 eV without spin–orbit coupling.", "Within 0.3 eV of their top, the valence bands have maxima at Γ (one valley), at a point near k = (0.58, 0, −0.53) (2 valleys, 0.15 eV lower), at Γ (one valley, 0.22 eV lower), at the zone-boundary point k = (0, 1, 0) (one valley, in one spin–orbit branch, 0.23 eV lower) and further off at other points. Here k is in the reciprocal axes of the conventional cell. Valleys with a barrier of under 15 meV between them count as one. Where the coupling parts the spins, a valley that is named for a point may lie beside it.", "The undoped values hang on the gap, and the coefficient above all on the assumption that electrons and holes have the same relaxation time. At 600 K they hold only for a perfect crystal, since a real one's defects can outnumber so few carriers. At 600 K the coefficient can be tens of μV/K off, since the sums count no state over 18 kT from the Fermi level. At 300 K the gap is too wide for the sums to give them.", "The highest power factor is sought among the dopings of 10¹⁷ to 10²¹ per cm³ that give the coefficient the carriers' own sign, and leave the Fermi level within 0.5 eV of the gap. At 900 K it is still rising at one of those limits.", "The remaining notes are on the crystal's structure and ground state.", "Started from a learned potential's guess instead, DFT relaxes the crystal into another form, with space group Cc and 21.77 Å³ per atom, which is 7 meV per atom lower.", "The crystal lies 7 meV per atom above another structure of this formula, one from our own calculations in space group Cc too but with its atoms arranged differently."]}, "run_times": {"this_property": ["r²SCAN+SOC single point with band energies, 4 runs (12 atoms, 80 k-points): from 18 s (bands at 5 k-points) to 85 s (bands at 173 k-points) on 16 vCPUs (AMD EPYC), summing to 3.0 min.", "BoltzTraP2, band interpolation and Boltzmann transport (12 atoms, 16 bands, 286 irreducible k-points): 19 s on 4 vCPUs (Intel Xeon).", "BoltzTraP2, band interpolation and search for valleys (12 atoms, 16 bands, 286 irreducible k-points): 14 s on 4 vCPUs (Intel Xeon).", "Together these used 51 vCPU-minutes."]}}